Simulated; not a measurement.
{"formula": "BaAg6Sb2", "space_group": "P4/mmm", "property": "plasma frequency and Fermi velocity", "method": {"name": "r²SCAN", "program": "The DFT code and BoltzTraP2 26.3.1", "known_error": "In our tests on 28 metals, its plasma frequencies missed the measured ones by 13% in the median and were mostly too high, most of all in the magnets Fe and FeSn, at 1.7 and 2.6 times the measured."}, "notes": ["BoltzTraP2 interpolated the bands from 252 irreducible k-points. The sums over the Fermi surface are at 300 K, without spin–orbit coupling. The plasma frequency is Drude's, unscreened. All electrons are taken to have one mean free path λ, which isn't calculated. Correlations that make electrons heavier are left out."], "values": {"plasma_frequency_eV": 4.32, "rms_fermi_velocity_1e5_m_per_s": 8.64, "resistivity_times_mean_free_path_1e-16_ohm_m2": 24.1, "lowest_plasma_frequency_eV": 4.31, "highest_plasma_frequency_eV": 4.33, "resistivity_times_mean_free_path_along_best_axis_1e-16_ohm_m2": 23.8, "resistivity_times_mean_free_path_along_worst_axis_1e-16_ohm_m2": 24.2}, "structure": {"cell": {"a": 4.692, "c": 9.617}, "sites": [["Ba", "1a", 0, 0, 0], ["Ag", "1b", 0, 0, 0.5], ["Ag", "1d", 0.5, 0.5, 0.5], ["Ag", "4i", 0, 0.5, 0.3319], ["Sb", "2h", 0.5, 0.5, 0.1725]], "relaxed_in": "r²SCAN", "starting_structure": "a calculated one, made by putting other elements into a structure from the Materials Project or the Crystallography Open Database and relaxing it with the learned potential PET-OMat"}, "ground_state": {"method": "r²SCAN", "program": "dft", "energy_above_hull_meV_per_atom": 39, "magnetic_order": "none"}, "notes_on_the_results": {"notes": ["The plasma frequency is 4.31 eV in the ab plane and 4.33 along c, with a root mean square of 4.32. On their own k-mesh, these sums have 0.22 states per eV and atom at the Fermi level.", "The resistivity times λ is 24.2 × 10⁻¹⁶ Ω m² in the ab plane and 23.8 along c, with a harmonic mean of 24.1."]}, "run_times": {"this_property": ["r²SCAN single point with band energies (9 atoms, 196 k-points, bands at 50 k-points): 24 s on 4 vCPUs (AMD EPYC).", "r²SCAN single point with band energies, 4 runs (9 atoms, 196 k-points): from 11 s (bands at 105 k-points) to 26 s (bands at 320 k-points) on 16 vCPUs (AMD EPYC), summing to 73 s.", "BoltzTraP2, band interpolation and Boltzmann transport, 3 runs (9 atoms, 6 bands): from 12 s (50 irreducible k-points) to 16 s (252 irreducible k-points) on 4 vCPUs (AMD EPYC), summing to 42 s.", "Together these used 24 vCPU-minutes."]}}